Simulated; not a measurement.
{"formula": "Ca7NbSi4O17F", "space_group": "Pc", "property": "point defect", "of": {"defect": "interstitial H"}, "method": {"name": "HSE06 supercell at one k-point, with the atoms held where r²SCAN left them after a search in PBEsol, and corrected for its size", "program": "VASP 6.6.1, with our DFT code for the band gap and the permittivities, and pydefect 0.10.1 for the correction", "known_error": "Hydrogen's levels were 0.09 eV from measured ones on average in eight semiconductors, though in wide gaps it came out deep where a shallow state is also seen."}, "notes": ["Charges from +1 to −1 were calculated, in a supercell of 120 atoms whose images lie 10.9 Å apart. There, at one mean-value k-point, away from Γ, VASP relaxed eleven defect structures with PBEsol, and then, with r²SCAN, the best at each charge that the defect held. A relaxation stops, often at its first step in the second functional, once it is predicted to gain under 4 meV more in the first or 8 meV in the second, and that gain is counted. One that runs out of steps may have up to 50 meV left. The size correction (after Kumagai and Oba) uses a static permittivity of 9.5 to 13.3 by axis.", "Only its likeliest places were calculated, so a lower one may have been missed. Only the nearest neighbours are listed, so longer bonds may be left out.", "In such a compound of Nb, HSE06's gap may be too wide as well as too narrow, and the levels' depths err with it.", "The remaining notes are on the crystal's structure and ground state.", "In a wide-gap oxide of Ti, V, Nb, Ta, Mo or W, the gap in r²SCAN is typically 0 to 15% below the measured edge of absorption, by our tests."], "structure": {"cell": {"a": 7.382, "b": 10.436, "c": 10.824, "beta": 109.7}, "sites": [["Ca", "2a", 0, 0.1197, 0], ["Ca", "2a", 0.1358, 0.3345, 0.7345], ["Ca", "2a", 0.2054, 0.1479, 0.3773], ["Ca", "2a", 0.3299, 0.3643, 0.152], ["Ca", "2a", 0.5132, 0.1294, 0.9783], ["Ca", "2a", 0.647, 0.3466, 0.7478], ["Ca", "2a", 0.7135, 0.1677, 0.3908], ["Nb", "2a", 0.8258, 0.3603, 0.1271], ["Si", "2a", 0.0321, 0.4321, 0.4495], ["Si", "2a", 0.3347, 0.0535, 0.6924], ["Si", "2a", 0.4492, 0.4458, 0.4323], ["Si", "2a", 0.8959, 0.0581, 0.7018], ["O", "2a", 0.0158, 0.2805, 0.4687], ["O", "2a", 0.0565, 0.2629, 0.1862], ["O", "2a", 0.1131, 0.0306, 0.6942], ["O", "2a", 0.2602, 0.4733, 0.4776], ["O", "2a", 0.3155, 0.002, 0.5481], ["O", "2a", 0.3912, 0.2021, 0.727], ["O", "2a", 0.4181, 0.4694, 0.8011], ["O", "2a", 0.4561, 0.0348, 0.3138], ["O", "2a", 0.4541, 0.2974, 0.3941], ["O", "2a", 0.6244, 0.4877, 0.5627], ["O", "2a", 0.6418, 0.271, 0.1788], ["O", "2a", 0.7518, 0.2797, 0.9635], ["O", "2a", 0.7622, 0.0058, 0.5608], ["O", "2a", 0.8745, 0.2091, 0.7253], ["O", "2a", 0.9067, 0.4871, 0.3052], ["O", "2a", 0.9031, 0.0236, 0.3302], ["O", "2a", 1.0053, 0.4953, 0.0756], ["F", "2a", 0.233, 0.2528, 0.9564]], "relaxed_in": "r²SCAN", "starting_structure": "a measured one from the Crystallography Open Database"}, "values": {"host_band_gap_eV": 5.59, "stable_charges": [1, -1], "transition_levels": [{"charges": "+1/-1", "above_valence_band_eV": 4.07, "below_conduction_band_eV": 1.51}]}, "ground_state": {"method": "r²SCAN", "program": "our DFT code", "energy_above_hull_meV_per_atom": 0, "magnetic_order": "none"}, "notes_on_the_results": {"notes": ["VASP then ran HSE06 on four of the defect's structures and on the perfect cell, with the atoms held. Those are the states that were stable in r²SCAN or might become so, and the hybrid hasn't tested any other charge. The valence-band top is the perfect cell's highest level, moved by r²SCAN's step from its k-point to the true top, and the gap of 5.6 eV is HSE06's by our DFT code.", "As the Fermi level rises through the gap, the defect's charge goes from +1 to −1. (+1/−1) lies 4.07 eV above the valence-band top and 1.51 eV below the conduction-band bottom. It takes more than one electron at once (negative U), and there the charge 0 lies 0.39 eV higher.", "Counting from the valence-band top, the study from r²SCAN's energies, in the same gap, has (+1/−1) at 4.00 eV.", "At a charge of +1, it has 1 O at 0.99 Å. At a charge of −1, it has 2 Ca at 2.06 to 2.18 Å, 3 O at 2.43 Å, 1 Si at 2.46 Å and 1 F at 2.46 Å."]}, "run_times": {"this_property": ["Our DFT code, r²SCAN single point (60 atoms, 20 k-points): 20 s on 16 vCPUs (AMD EPYC).", "Our DFT code, HSE06 single point with band energies (60 atoms, 6 k-points, bands at 3 k-points): 11 min on 16 vCPUs (AMD EPYC).", "Our DFT code, r²SCAN single point with band energies (60 atoms, 36 k-points, bands at 4 k-points): 36 s on 16 vCPUs (AMD EPYC).", "Our DFT code, r²SCAN DFPT Γ-point phonons, permittivity and Born charges with their ground state (60 atoms, 20 k-points, further k-points of its own for the field's response): 9.6 min on 16 vCPUs (AMD EPYC).", "pydefect, finite-size charge corrections, 19 runs: 2 to 4 s each on 4 vCPUs, summing to 49 s.", "Its runs, timed or not, include those on the perfect crystal, and the semilocal search for the defect's structures."]}}